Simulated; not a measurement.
{"formula": "ZrCoAu", "space_group": "Cmcm", "property": "Bader charges", "method": {"name": "r²SCAN, with Bader's analysis of the density", "program": "our DFT code", "known_error": "In our tests on over 100 crystals, our DFT code's and VASP's mean charges of an element differed by 0.01 e in the median, and by about 0.3 e at most, in perchlorates, where our DFT code's match a calculation with all the electrons."}, "notes": ["A Bader charge is not an oxidation state: in a salt it's usually smaller, and in an alloy it also counts how the atoms share the space.", "Our own script averages the atoms' charges, and gives any maximum of the density on a bond between two like atoms of a non-metal or metalloid to those atoms.", "Electrons between the atoms, as in an electride, count as an atom's unless the density has a maximum there.", "The values leave out spin–orbit coupling.", "The remaining notes are on the crystal's structure and ground state.", "r²SCAN puts the magnetic metals Cr, Fe and Co too low in energy beside many of their compounds, so one that has been made can seem unstable, most of all where that element is among its competing phases.", "r²SCAN can give a metal moments that are too large, or that the real one lacks, and can choose the wrong order."], "caution": "The crystal's structure or ground state is in some doubt; see the notes after the results.", "structure": {"cell": {"a": 3.387, "b": 16.419, "c": 3.622}, "sites": [["Zr", "4c", 0, 0.1069, 0.25], ["Co", "4c", 0, 0.4578, 0.25], ["Au", "4c", 0, 0.2956, 0.25]], "relaxed_in": "r²SCAN", "starting_structure": "a calculated one from the Alexandria database"}, "values": {"mean_charges_e": {"Zr": 1.67, "Co": -0.81, "Au": -0.85}, "mean_basin_volumes_Å3": {"Zr": 13.6, "Co": 15.6, "Au": 21.2}}, "ground_state": {"method": "r²SCAN", "program": "our DFT code", "energy_above_hull_meV_per_atom": 51, "magnetic_order": "antiferromagnetic", "kind_of_order_is_decided_in_this_method": false}, "notes_on_the_results": {"notes": ["The remaining notes are on the crystal's structure and ground state.", "The magnetic order is undecided, since the lowest states are too close to rank with confidence."]}, "run_times": {"this_property": ["Our DFT code, r²SCAN single point with Bader charges (12 atoms, 594 k-points, spin-polarised): 83 s on 16 vCPUs (AMD EPYC)."]}}